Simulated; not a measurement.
{"formula": "K2PaOsO6", "space_group": "Fm-3m", "property": "magnetic ground state among collinear orders", "method": {"name": "r²SCAN", "program": "dft", "known_error": "On insulators without a U in our tests, it told rightly whether a magnet has a net moment or is an antiferromagnet in 124 of 135, missed measured ordered moments by 0.4 μB on average, and gave an order to 9 of 22 that really have none. Its competing phases and elements may have used any of our builds. Put on one zero, their energies agreed within 0.13 meV per atom in nine of ten, but about one magnetic run in fifty ended in another state."}, "notes": ["The moments are spins alone, and a site's is that within a sphere whose radius is about 0.4 of its atom's shortest bond. That holds only a third to three quarters of a 4d or 5d ion's spin.", "The values with spin–orbit coupling rest on a further run, with no atom moved and the spins started along c. All the others leave it out.", "Few compounds of Pa have been made, so a missing competing phase is likelier than usual.", "The magnetic orders were compared without spin–orbit coupling, which is strong on Os, and can change which is lowest."], "caution": "Some of these results are doubtful; see the notes after them.", "structure": {"cell": {"a": 8.259}, "sites": [["K", "8c", 0.25, 0.25, 0.25], ["Pa", "4a", 0, 0, 0], ["Os", "4b", 0.5, 0.5, 0.5], ["O", "24e", 0.2628, 0, 0]], "relaxed_in": "r²SCAN", "starting_structure": "a calculated one from the Alexandria database"}, "values": {"magnetic_order": "antiferromagnetic", "kind_of_order_is_decided_in_this_method": true, "net_moment_μB_per_formula_unit": 0.0, "site_moments_μB": {"Os": [1.3, -1.3], "O": [0.09, -0.09]}, "with_spin_orbit": {"sizes_of_spin_moments_μB": {"Os": 1.24}}, "without_it_on_the_same_k_points": {"sizes_of_spin_moments_μB": {"Os": 1.3}}, "list_of_orders": [{"order": "the ground state's order (spins opposed in 2/3 of the Os–Os pairs at 5.84 Å)", "energy_meV_per_magnetic_atom": -92}, {"order": "spins opposed in half of the Os–Os pairs at 5.84 Å", "energy_meV_per_magnetic_atom": -71}, {"order": "parallel spins", "energy_meV_per_magnetic_atom": 0}, {"order": "no moments", "energy_meV_per_magnetic_atom": 574}]}, "ground_state": {"method": "r²SCAN", "program": "dft", "energy_above_hull_meV_per_atom": 0}, "notes_on_the_results": {"notes": ["By their coarse meshes of k-points, the list's energies can be several meV off.", "Spins are opposed in 2/3 of the Os–Os pairs at 5.84 Å and in none at 8.26 Å. The spins form alternating (100) layers, 4.1 Å apart.", "This is the lowest state found from four collinear starts. The list's distances and energies, per Os, are from rougher runs with fewer k-points, on the structure relaxed from parallel spins. With the two compared states relaxed and with the full k-points, this state lies 92 meV per Os below parallel spins. In the list, the state at +574 is a metal.", "Without a U, the gap in r²SCAN of a compound with moments on an open d shell can be several times too narrow."]}}